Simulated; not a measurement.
{"formula": "HgAuBr4", "space_group": "C2/c", "property": "effective masses", "method": {"name": "r²SCAN+rVV10 without spin–orbit coupling or phonons, as the bare bands' conductivity masses, averaged over each edge's carriers at 300 K", "program": "The DFT code and BoltzTraP2 26.3.1"}, "notes": ["A carrier's mass is the harmonic mean over directions.", "The distance to the next band is the least at one k-point, among the states within 0.1 eV of the edge.", "The masses are averaged over magnetic domains.", "Spin–orbit coupling on its heavy atoms can change the masses markedly.", "The moments are held in their order, which a real crystal may have lost at 300 K. Another order, even of nearly the same energy, can halve or double a heavy mass.", "Values are capped at 50 mₑ. A heavier mass is only rough, and the interpolation's noise can make it far too light.", "The remaining notes are on the crystal's structure and ground state.", "Without a U, the gap in r²SCAN+rVV10 of a compound with moments on an open d shell can be several times too narrow.", "r²SCAN+rVV10 can choose the wrong magnetic order, or give one to a crystal that really has none."], "caution": "Some of these results are doubtful; see the notes after them.", "values": {"electron_mass_mₑ": 3.3, "electron_masses_by_direction_mₑ": {"along b": 1.8, "along a": 3.0, "normal to the ab plane": "over 50"}, "electron_mass_within_layers_mₑ": 5.8, "electron_density_of_states_mass_mₑ": 7.3, "effective_density_of_conduction_states_at_300_K_per_cm3": 4.9e+20, "distance_to_the_next_conduction_band_of_its_spin_eV": 0.0, "hole_mass_mₑ": 2.5, "hole_masses_by_direction_mₑ": {"along b": 1.6, "along a": 1.9, "normal to the ab plane": "over 50"}, "hole_mass_within_layers_mₑ": 3.7, "hole_density_of_states_mass_mₑ": 6.2, "effective_density_of_valence_states_at_300_K_per_cm3": 3.9e+20, "distance_to_the_next_valence_band_of_its_spin_eV": 0.0}, "structure": {"cell": {"a": 7.717, "b": 14.612, "c": 7.426, "beta": 121.42}, "sites": [["Hg", "4e", 0, 0.0767, 0.25], ["Au", "4e", 0, 0.5683, 0.25], ["Br", "8f", 0.2332, 0.307, 0.7512], ["Br", "8f", 0.2511, 0.0571, 0.7279]], "relaxed_in": "r²SCAN+rVV10", "starting_structure": "a calculated one from the Alexandria database"}, "ground_state": {"method": "r²SCAN+rVV10", "program": "dft", "energy_above_hull_meV_per_atom": 42, "magnetic_order": "antiferromagnetic"}, "notes_on_the_results": {"notes": ["Electrons: 1.76 mₑ along b, 2.99 along a and 130 normal to the ab plane, with a harmonic mean of 3.29. Within the layers the mass runs from 2.99 mₑ along a to 130 normal to the ab plane, with a harmonic mean of 5.85, or 5.64 with the heavier counted as 50. Their density-of-states mass, with all bands and valleys, is 7.27 mₑ. At the edge's own wavevector, the next band of its spin lies 0.01 eV higher. Among the states within 0.1 eV of the edge, that vertical distance falls to zero.", "Holes: 1.55 mₑ along b, 1.88 along a and 98 normal to the ab plane, with a harmonic mean of 2.53. Within the layers the mass runs from 1.88 mₑ along a to 98 normal to the ab plane, with a harmonic mean of 3.69, or 3.62 with the heavier counted as 50. Their density-of-states mass, with all bands and valleys, is 6.23 mₑ. At the edge's own wavevector, the next band of its spin lies 0.01 eV lower. Among the states within 0.1 eV of the edge, that vertical distance falls to zero.", "The gap of these bands, 0.50 eV, is well under HSE06's, 1.28, so their edges may be other states than the real ones, or have other shapes.", "The magnetic cell is twice as large as the crystal's primitive cell. That folds the bands, so the next band can be the same one, brought from another wavevector.", "The remaining notes are on the crystal's structure and ground state.", "In its magnetic order, a distortion strains the crystal by up to 0.8% and shifts atoms by up to 0.03 Å, which is averaged out in the structure that is given."], "on_the_method": {"known_error": "We have no test on magnets or on bands as narrow as its electrons', whose masses depend strongly on the functional, and whose real carriers often hop as small polarons."}}, "run_times": {"this_property": ["r²SCAN+rVV10 single point with band energies, 6 runs (24 atoms, 64 k-points, spin-polarised): from 85 s (bands at 2 k-points) to 5.4 min (bands at 320 k-points) on 16 vCPUs (Intel Xeon), summing to 18 min.", "BoltzTraP2, band interpolation and Boltzmann transport (24 atoms, 8 bands, 565 irreducible k-points): 4 s on 4 vCPUs (AMD EPYC).", "Together these used 4.9 vCPU-hours."]}}